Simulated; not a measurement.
{"formula": "Ti4IrC2", "space_group": "Cmcm", "property": "Bader charges", "method": {"name": "r²SCAN, with Bader's analysis of the density", "program": "our DFT code", "known_error": "In our tests on over 100 crystals, our DFT code's and VASP's mean charges of an element differed by 0.01 e in the median, and by about 0.3 e at most, in perchlorates, where our DFT code's match a calculation with all the electrons."}, "notes": ["Sites are numbered by element in the order of the structure's list, and are given only where an element's atoms differ by 0.05 e or more.", "A Bader charge is not an oxidation state: in a salt it's usually smaller, and in an alloy it also counts how the atoms share the space.", "Our own script averages the atoms' charges, and gives any maximum of the density on a bond between two like atoms of a non-metal or metalloid to those atoms.", "Electrons between the atoms, as in an electride, count as an atom's unless the density has a maximum there.", "The values leave out spin–orbit coupling."], "structure": {"cell": {"a": 3.072, "b": 10.494, "c": 11.222}, "sites": [["Ti", "4a", 0, 0, 0], ["Ti", "4c", 0, 0.4233, 0.25], ["Ti", "8f", 0, 0.2665, 0.6048], ["Ir", "4c", 0, 0.1096, 0.25], ["C", "8f", 0, 0.3658, 0.0594]], "relaxed_in": "r²SCAN", "starting_structure": "a calculated one from the Alexandria database"}, "values": {"mean_charges_e": {"Ti": 1.54, "Ir": -2.17, "C": -1.99}, "charges_of_unlike_sites_e": {"Ti1": 1.69, "Ti2": 1.33, "Ti3": 1.56}, "mean_basin_volumes_Å3": {"Ti": 9.5, "Ir": 25.4, "C": 13.6}}, "ground_state": {"method": "r²SCAN", "program": "our DFT code", "energy_above_hull_meV_per_atom": 68, "magnetic_order": "none"}, "run_times": {"this_property": ["Our DFT code, r²SCAN single point with Bader charges (14 atoms, 576 k-points): 16 s on 16 vCPUs (AMD EPYC)."]}}